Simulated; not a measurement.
{"series": "Pb on Li's site in different crystals", "what_changes": "the host, in order of its band gap", "about": "These values are gathered from the members' own records, and the series may have further members that aren't given here. A pair of members is compared in the methods that have both. The methods disagree on it if two put it in opposite orders, each by more than any stated margin, and it's otherwise too close to tell if one is within that margin. Signs are counted likewise. A percentage is null where the mean size is within the margin. Agreement between methods doesn't show that they're right.", "quantities": [{"quantity": "formation energy from the elements at 0 K, with the Fermi level in mid-gap, in eV", "methods_and_checks": ["The guest comes from its element at 0 K, and any atom that it replaces returns to its own, so no compound limits their chemical potentials. The Fermi level is in the middle of HSE06's gap, and each method has its own lowest charge there. The elements have r²SCAN's structures and magnetic orders in each method, but for weak moments and moves worth under 0.05 eV, and any change that r²SCAN found in a larger supercell is added in each. Unless it's noted otherwise, the r²SCAN and rev-vdW-DF2 values are VASP's, shifted by our DFT code's difference from it on single points in r²SCAN. The HSE06 value comes from the same code and supercells as its levels, with no dispersion forces. The rev-vdW-DF2 value comes from single points in VASP on r²SCAN's structures and spins, at each charge within 0.5 eV of the lowest in r²SCAN. HSE06's and rev-vdW-DF2's formation energies haven't been checked against measurements."], "members": [{"member": "LiNbO3 (R3c)", "note": "The charge in mid-gap is +3 in r²SCAN, +1 in rev-vdW-DF2. The shift of VASP's values is 0.23 eV downwards.", "r²SCAN": 2.91, "rev-vdW-DF2": 3.14}, {"member": "LiTaO3 (R3c)", "r²SCAN": 3.53, "rev-vdW-DF2": 3.51}], "agreement": {"margin": 0.1, "rev-vdW-DF2 against r²SCAN": {"on_each_member's_sign": {"agree": 2, "disagree": 0}, "on_each_pair's_order": {"agree": 1, "disagree": 0}, "mean_difference": 0.105, "mean_absolute_difference_as_percent_of_the_mean_size": 3.9, "mean_absolute_difference_in_changes_between_members_as_percent_of_their_mean_size": 40.3}}}]}